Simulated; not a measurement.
{"series": "Wet etching by water, with 3 further water molecules: M(OH)₃–OM(OH)₃", "what_changes": "the element M", "about": "These values are gathered from the members' own records, and the series may have further members that aren't given here. A pair of members is compared in the methods that have both. The methods disagree on it if two put it in opposite orders, each by more than any stated margin, and it's otherwise too close to tell if one is within that margin. Signs are counted likewise. A percentage is null where the mean size is within the margin. Agreement between methods doesn't show that they're right.", "quantities": [{"quantity": "the free-energy barrier at 25 °C, in kJ/mol, as the largest rise from the separate reactants, their complex or an intermediate", "methods_and_checks": ["Each cluster is a free molecule, whose name gives the bond that breaks after a dash, or as atoms 1 and 2 of its SMILES, and one step's rate isn't a film's etch rate. The functionals' values are def2-TZVPD single points by PySCF 2.15.1, in SMD water unless another continuum is named, on B3LYP-D4's structures, which a learned potential proposed, and with B3LYP-D4's vibrations. Any CCSD(T) is Psi4 1.11's DLPNO, with MP2's correction to the basis limit and ωB97M-V's solvation. The separate reactants are the cluster alone, and the etchant with its waters, each at 1 mol/L but for water, which is pure. Every method's barrier is along the path whose top is the lowest found by ωB97M-V, though it may start from a minimum beside that path, and every method's highest free energy is on that same path, which needn't be the lowest by the other methods. These calculations missed their check against measurements. ωB97M-V's barriers are 13 kJ/mol (17%) off on average for molecules in water, and order 49 of 53 clearly different pairs rightly, but its differences are about as far off as the measured ones are large. Against films' etch rates it's 27 kJ/mol (30%) off for Si, Ge and their compounds, and 44 (54%) too low for metals' oxides. It orders only 24 of 35 clear pairs of films rightly, and wrongly makes nitride faster than silica in dilute HF, and Ge slower than Si in H₂O₂.", {"for": ["Sn(OH)₃–OSn(OH)₃", "Ti(OH)₃–OTi(OH)₃", "Zr(OH)₃–OZr(OH)₃", "Hf(OH)₃–OHf(OH)₃"], "about": "A metal starts with at most four neighbours here, fewer than it has in many solids, and so may react far more easily than its film. Its levels include its uptake of water, which is taken to be fast, so they aren't like for like with a nonmetal's. It can take up only the case's own few waters, which it shares with any second metal, so it may still have too few."}], "members": [{"member": "Si(OH)₃–OSi(OH)₃", "note": "Associative.", "ωB97M-V": 82.0, "PBE0-D3(BJ)": 79.7, "r²SCAN-D4": 75.2, "LC-ωPBE-D3(BJ)": 78.9, "CCSD(T)": 92.7, "ωB97M-V in C-PCM": 86.3}, {"member": "Ge(OH)₃–OGe(OH)₃", "note": "Associative.", "ωB97M-V": 49.2, "PBE0-D3(BJ)": 49.1, "r²SCAN-D4": 38.4, "LC-ωPBE-D3(BJ)": 52.1, "ωB97M-V in C-PCM": 51.4}, {"member": "Sn(OH)₃–OSn(OH)₃", "note": "Hydrolysis.", "ωB97M-V": 47.2, "PBE0-D3(BJ)": 44.1, "r²SCAN-D4": 47.0, "LC-ωPBE-D3(BJ)": 48.0, "ωB97M-V in C-PCM": 48.2}, {"member": "Ti(OH)₃–OTi(OH)₃", "note": "Hydrolysis.", "ωB97M-V": 42.1, "PBE0-D3(BJ)": 49.8, "r²SCAN-D4": 44.4, "LC-ωPBE-D3(BJ)": 39.2, "ωB97M-V in C-PCM": 56.1}, {"member": "Zr(OH)₃–OZr(OH)₃", "note": "Hydrolysis.", "ωB97M-V": 52.9, "PBE0-D3(BJ)": 45.8, "r²SCAN-D4": 46.9, "LC-ωPBE-D3(BJ)": 51.5, "ωB97M-V in C-PCM": 58.6}, {"member": "Hf(OH)₃–OHf(OH)₃", "note": "Hydrolysis.", "ωB97M-V": 65.8, "PBE0-D3(BJ)": 59.5, "r²SCAN-D4": 59.6, "LC-ωPBE-D3(BJ)": 65.4, "ωB97M-V in C-PCM": 67.3}], "agreement": {"margin": 4.0, "all methods": {"on_each_member's_sign": {"agree": 6, "disagree": 0}, "on_each_pair's_order": {"agree": 9, "disagree": 3, "too_close_to_tell": 3}}, "PBE0-D3(BJ) against ωB97M-V": {"on_each_member's_sign": {"agree": 6, "disagree": 0}, "on_each_pair's_order": {"agree": 9, "disagree": 1, "too_close_to_tell": 5}, "mean_difference": -1.87, "mean_absolute_difference_as_percent_of_the_mean_size": 7.8, "mean_absolute_difference_in_changes_between_members_as_percent_of_their_mean_size": 36.1}, "r²SCAN-D4 against ωB97M-V": {"on_each_member's_sign": {"agree": 6, "disagree": 0}, "on_each_pair's_order": {"agree": 9, "disagree": 1, "too_close_to_tell": 5}, "mean_difference": -4.62, "mean_absolute_difference_as_percent_of_the_mean_size": 9.5, "mean_absolute_difference_in_changes_between_members_as_percent_of_their_mean_size": 33.0}, "LC-ωPBE-D3(BJ) against ωB97M-V": {"on_each_member's_sign": {"agree": 6, "disagree": 0}, "on_each_pair's_order": {"agree": 12, "disagree": 0, "too_close_to_tell": 3}, "mean_difference": -0.683, "mean_absolute_difference_as_percent_of_the_mean_size": 3.4, "mean_absolute_difference_in_changes_between_members_as_percent_of_their_mean_size": 16.3}, "ωB97M-V in C-PCM against ωB97M-V": {"on_each_member's_sign": {"agree": 6, "disagree": 0}, "on_each_pair's_order": {"agree": 10, "disagree": 2, "too_close_to_tell": 3}, "mean_difference": 4.78, "mean_absolute_difference_as_percent_of_the_mean_size": 8.5, "mean_absolute_difference_in_changes_between_members_as_percent_of_their_mean_size": 30.8}}}, {"quantity": "the path's highest free energy above the separate reactants at 25 °C, in kJ/mol", "methods_and_checks": ["Each cluster is a free molecule, whose name gives the bond that breaks after a dash, or as atoms 1 and 2 of its SMILES, and one step's rate isn't a film's etch rate. The functionals' values are def2-TZVPD single points by PySCF 2.15.1, in SMD water unless another continuum is named, on B3LYP-D4's structures, which a learned potential proposed, and with B3LYP-D4's vibrations. Any CCSD(T) is Psi4 1.11's DLPNO, with MP2's correction to the basis limit and ωB97M-V's solvation. The separate reactants are the cluster alone, and the etchant with its waters, each at 1 mol/L but for water, which is pure. Every method's barrier is along the path whose top is the lowest found by ωB97M-V, though it may start from a minimum beside that path, and every method's highest free energy is on that same path, which needn't be the lowest by the other methods. These calculations missed their check against measurements. ωB97M-V's barriers are 13 kJ/mol (17%) off on average for molecules in water, and order 49 of 53 clearly different pairs rightly, but its differences are about as far off as the measured ones are large. Against films' etch rates it's 27 kJ/mol (30%) off for Si, Ge and their compounds, and 44 (54%) too low for metals' oxides. It orders only 24 of 35 clear pairs of films rightly, and wrongly makes nitride faster than silica in dilute HF, and Ge slower than Si in H₂O₂.", {"for": ["Sn(OH)₃–OSn(OH)₃", "Ti(OH)₃–OTi(OH)₃", "Zr(OH)₃–OZr(OH)₃", "Hf(OH)₃–OHf(OH)₃"], "about": "A metal starts with at most four neighbours here, fewer than it has in many solids, and so may react far more easily than its film. Its levels include its uptake of water, which is taken to be fast, so they aren't like for like with a nonmetal's. It can take up only the case's own few waters, which it shares with any second metal, so it may still have too few."}], "members": [{"member": "Si(OH)₃–OSi(OH)₃", "ωB97M-V": 82.0, "PBE0-D3(BJ)": 72.5, "r²SCAN-D4": 66.1, "LC-ωPBE-D3(BJ)": 78.9, "CCSD(T)": 92.7, "ωB97M-V in C-PCM": 84.5}, {"member": "Ge(OH)₃–OGe(OH)₃", "ωB97M-V": 49.2, "PBE0-D3(BJ)": 44.8, "r²SCAN-D4": 31.0, "LC-ωPBE-D3(BJ)": 52.1, "ωB97M-V in C-PCM": 51.4}, {"member": "Sn(OH)₃–OSn(OH)₃", "ωB97M-V": -48.9, "PBE0-D3(BJ)": -31.2, "r²SCAN-D4": -60.1, "LC-ωPBE-D3(BJ)": -43.3, "ωB97M-V in C-PCM": -55.4}, {"member": "Ti(OH)₃–OTi(OH)₃", "ωB97M-V": 37.8, "PBE0-D3(BJ)": 49.8, "r²SCAN-D4": 34.8, "LC-ωPBE-D3(BJ)": 39.2, "ωB97M-V in C-PCM": 41.3}, {"member": "Zr(OH)₃–OZr(OH)₃", "ωB97M-V": -35.6, "PBE0-D3(BJ)": -12.7, "r²SCAN-D4": -34.3, "LC-ωPBE-D3(BJ)": -33.0, "ωB97M-V in C-PCM": -73.4}, {"member": "Hf(OH)₃–OHf(OH)₃", "ωB97M-V": -47.6, "PBE0-D3(BJ)": -23.0, "r²SCAN-D4": -44.7, "LC-ωPBE-D3(BJ)": -44.4, "ωB97M-V in C-PCM": -89.4}], "agreement": {"margin": 4.0, "all methods": {"on_each_member's_sign": {"agree": 6, "disagree": 0}, "on_each_pair's_order": {"agree": 12, "disagree": 3}}, "PBE0-D3(BJ) against ωB97M-V": {"on_each_member's_sign": {"agree": 6, "disagree": 0}, "on_each_pair's_order": {"agree": 13, "disagree": 1, "too_close_to_tell": 1}, "mean_difference": 10.5, "mean_absolute_difference_as_percent_of_the_mean_size": 30.3, "mean_absolute_difference_in_changes_between_members_as_percent_of_their_mean_size": 25.3}, "r²SCAN-D4 against ωB97M-V": {"on_each_member's_sign": {"agree": 6, "disagree": 0}, "on_each_pair's_order": {"agree": 13, "disagree": 0, "too_close_to_tell": 2}, "mean_difference": -7.35, "mean_absolute_difference_as_percent_of_the_mean_size": 17.4, "mean_absolute_difference_in_changes_between_members_as_percent_of_their_mean_size": 16.2}, "LC-ωPBE-D3(BJ) against ωB97M-V": {"on_each_member's_sign": {"agree": 6, "disagree": 0}, "on_each_pair's_order": {"agree": 14, "disagree": 0, "too_close_to_tell": 1}, "mean_difference": 2.1, "mean_absolute_difference_as_percent_of_the_mean_size": 6.2, "mean_absolute_difference_in_changes_between_members_as_percent_of_their_mean_size": 4.8}, "ωB97M-V in C-PCM against ωB97M-V": {"on_each_member's_sign": {"agree": 6, "disagree": 0}, "on_each_pair's_order": {"agree": 13, "disagree": 1, "too_close_to_tell": 1}, "mean_difference": -13.0, "mean_absolute_difference_as_percent_of_the_mean_size": 31.3, "mean_absolute_difference_in_changes_between_members_as_percent_of_their_mean_size": 35.0}}}, {"quantity": "the free energy of the whole reaction with the neutral reagent, between separate molecules with no explicit water at 25 °C, in kJ/mol", "methods_and_checks": ["Each cluster is a free molecule, whose name gives the bond that breaks after a dash, or as atoms 1 and 2 of its SMILES, and one step's rate isn't a film's etch rate. The functionals' values are def2-TZVPD single points by PySCF 2.15.1, in SMD water unless another continuum is named, on B3LYP-D4's structures, which a learned potential proposed, and with B3LYP-D4's vibrations. Any CCSD(T) is Psi4 1.11's DLPNO, with MP2's correction to the basis limit and ωB97M-V's solvation. The separate reactants are the cluster alone, and the etchant with its waters, each at 1 mol/L but for water, which is pure.", "Against eight measured equilibria, ωB97M-V's net reactions are 28 kJ/mol (109%) too favourable for the four in which HF replaces a borate's OH, and 6 (47%) off on average for the rest."], "members": [{"member": "Si(OH)₃–OSi(OH)₃", "ωB97M-V": 0.0, "PBE0-D3(BJ)": 0.2, "r²SCAN-D4": -0.7, "LC-ωPBE-D3(BJ)": 1.8, "CCSD(T)": 1.7, "ωB97M-V in C-PCM": 1.0}, {"member": "Ge(OH)₃–OGe(OH)₃", "ωB97M-V": -7.4, "PBE0-D3(BJ)": -7.2, "r²SCAN-D4": -7.9, "LC-ωPBE-D3(BJ)": -6.9, "CCSD(T)": -6.5, "ωB97M-V in C-PCM": -3.5}, {"member": "Sn(OH)₃–OSn(OH)₃", "ωB97M-V": -12.3, "PBE0-D3(BJ)": -11.3, "r²SCAN-D4": -11.2, "LC-ωPBE-D3(BJ)": -11.4, "CCSD(T)": -8.0, "ωB97M-V in C-PCM": -9.2}, {"member": "Ti(OH)₃–OTi(OH)₃", "ωB97M-V": 10.6, "PBE0-D3(BJ)": 14.3, "r²SCAN-D4": 14.1, "LC-ωPBE-D3(BJ)": 12.0, "CCSD(T)": 25.3, "ωB97M-V in C-PCM": 9.7}, {"member": "Zr(OH)₃–OZr(OH)₃", "ωB97M-V": 3.5, "PBE0-D3(BJ)": 7.0, "r²SCAN-D4": 6.9, "LC-ωPBE-D3(BJ)": 4.0, "CCSD(T)": 14.0, "ωB97M-V in C-PCM": -0.5}, {"member": "Hf(OH)₃–OHf(OH)₃", "ωB97M-V": 4.7, "PBE0-D3(BJ)": 6.4, "r²SCAN-D4": 6.4, "LC-ωPBE-D3(BJ)": 4.1, "CCSD(T)": 12.6, "ωB97M-V in C-PCM": 1.8}], "agreement": {"margin": 4.0, "all methods": {"on_each_member's_sign": {"agree": 2, "disagree": 0, "too_close_to_tell": 4}, "on_each_pair's_order": {"agree": 10, "disagree": 0, "too_close_to_tell": 5}}, "PBE0-D3(BJ) against ωB97M-V": {"on_each_member's_sign": {"agree": 4, "disagree": 0, "too_close_to_tell": 2}, "on_each_pair's_order": {"agree": 13, "disagree": 0, "too_close_to_tell": 2}, "mean_difference": 1.72, "mean_absolute_difference_as_percent_of_the_mean_size": 26.8, "mean_absolute_difference_in_changes_between_members_as_percent_of_their_mean_size": 18.2}, "r²SCAN-D4 against ωB97M-V": {"on_each_member's_sign": {"agree": 4, "disagree": 0, "too_close_to_tell": 2}, "on_each_pair's_order": {"agree": 12, "disagree": 0, "too_close_to_tell": 3}, "mean_difference": 1.42, "mean_absolute_difference_as_percent_of_the_mean_size": 28.3, "mean_absolute_difference_in_changes_between_members_as_percent_of_their_mean_size": 21.6}, "LC-ωPBE-D3(BJ) against ωB97M-V": {"on_each_member's_sign": {"agree": 4, "disagree": 0, "too_close_to_tell": 2}, "on_each_pair's_order": {"agree": 12, "disagree": 0, "too_close_to_tell": 3}, "mean_difference": 0.75, "mean_absolute_difference_as_percent_of_the_mean_size": 14.8, "mean_absolute_difference_in_changes_between_members_as_percent_of_their_mean_size": 9.8}, "CCSD(T) against ωB97M-V": {"on_each_member's_sign": {"agree": 4, "disagree": 0, "too_close_to_tell": 2}, "on_each_pair's_order": {"agree": 12, "disagree": 0, "too_close_to_tell": 3}, "mean_difference": 6.67, "mean_absolute_difference_as_percent_of_the_mean_size": 103.9, "mean_absolute_difference_in_changes_between_members_as_percent_of_their_mean_size": 64.2}, "ωB97M-V in C-PCM against ωB97M-V": {"on_each_member's_sign": {"agree": 2, "disagree": 0, "too_close_to_tell": 4}, "on_each_pair's_order": {"agree": 11, "disagree": 0, "too_close_to_tell": 4}, "mean_difference": 0.0333, "mean_absolute_difference_as_percent_of_the_mean_size": 41.0, "mean_absolute_difference_in_changes_between_members_as_percent_of_their_mean_size": 38.5}}}]}